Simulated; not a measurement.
{"formula": "RbNiCl3", "space_group": "P6_3/mmc", "property": "refractive index and optical absorption", "method": {"name": "r²SCAN+U by independent particles, moved to HSE06's gap, without excitons, local fields, phonons or spin–orbit coupling", "program": "dft", "known_error": "We have no test on magnets, and in our tests on 54 other crystals with direct gaps over 1.2 eV, it missed the refractive index measured below the gap by 3% on average."}, "notes": ["In a magnet one shift for all transitions is crude, and those within an ion's own shell, which colour many such crystals, are missing.", "The onsets share the error of HSE06's gap. In our tests on 44 magnetic insulators of 3d metals, HSE06 missed the measured gap, mostly an edge of absorption, by 0.7 eV on average, and was usually too wide.", "The remaining notes are on the crystal's structure and ground state.", "In our tests on five chlorides and bromides, the gap in r²SCAN with a U was up to 1.5 eV too narrow.", "r²SCAN+U can choose the wrong magnetic order, or give one to a crystal that really has none."], "caution": "Some of these results are doubtful; see the notes after them.", "values": {"refractive_index_at_long_wavelengths": 1.74, "electronic_permittivity": 3.02, "refractive_index_at_589_nm": 1.77, "refractive_index_at_589_nm_by_polarisation": {"across c": 1.75, "along c": 1.79}, "birefringence_at_long_wavelengths": 0.033, "birefringence_at_589_nm": 0.037, "abbe_number": 36, "onset_of_direct_absorption_at_1_per_μm_eV": 4.55, "onset_above_band_gap_eV": 0.11, "onset_of_direct_absorption_at_10_per_μm_eV": 5.06, "direct_absorption_at_589_nm_per_μm": 0, "efficiency_of_an_ideal_solar_cell_0.5_μm_thick_by_direct_absorption_percent": 0.0}, "structure": {"cell": {"a": 6.997, "c": 5.928}, "sites": [["Rb", "2c", "1/3", "2/3", 0.25], ["Ni", "2a", 0, 0, 0], ["Cl", "6h", 0.8425, 0.685, 0.25]], "relaxed_in": "r²SCAN+U (U = 2.4 eV on Ni)", "starting_structure": "a measured one from the Crystallography Open Database"}, "measured": ["The measured refractive index is 1.796, for light polarised along c (Swanson et al., NBS Monograph 25, Section 6, 1968).", "The measured refractive index is 1.693, for light polarised in the basal plane (Swanson et al., NBS Monograph 25, Section 6, 1968).", "An index that is measured with visible or near-infrared light lies above its long-wavelength limit, and the more so the nearer the light is to the gap."], "ground_state": {"method": "r²SCAN+U", "program": "dft", "energy_above_hull_meV_per_atom": 0, "magnetic_order": "antiferromagnetic"}, "notes_on_the_results": {"notes": ["Every transition is moved up by 1.06 eV, which makes the least direct gap 4.45 eV, as in HSE06. That is also its band gap, to within 0.02 eV.", "The transition across r²SCAN+U's least direct gap is forbidden or nearly so: its Kane energy 2|p|²/m is under 0.01 eV. The first transition at that point whose mean Kane energy is 1 eV or more lies 2.27 eV higher.", "The polarisations' onsets lie close together: their spread, from where one reaches 1 per μm to where all do, is 0.05 eV.", "Up to 11 eV, the mean ε₂, smoothed, has 5 peaks, of which the lowest in energy and the most prominent are 2.1 at 5.2 eV, 0.81 at 6.0 eV, 1.9 at 6.7 eV and 4.1 at 10.1 eV.", "The order of its spins splits polarisations that the given structure makes alike, so the spread of the onsets is unsure, and the birefringence may owe something to that order."]}, "run_times": {"this_property": ["HSE06 single point with band energies (20 atoms, 18 k-points, bands at 9 k-points, spin-polarised): 87 s on 16 vCPUs (AMD EPYC).", "r²SCAN+U single point with independent-particle optics, 2 runs (20 atoms, 126 k-points, spin-polarised): 42 s (1 k-point for the optics, 61 empty bands) and 24 min (112 empty bands) on 16 vCPUs (AMD EPYC).", "Together these used 7.1 vCPU-hours."]}}